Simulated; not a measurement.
{"series": "A molecule breaks one of a surface atom's bonds (the proton's relay: none; the surface: β-Si₃N₄(0001) with 6.0 NH₂ and 6.0 NH per nm²; the site: 1; the bond: to *N (a back bond); the atom's end groups: (OH)₂; the atom's bonds to the solid: 2; the earlier steps: 1 × H₂O)", "what_changes": "the etchant", "about": "These values are gathered from the members' own records, and the series may have further members that aren't given here. A pair of members is compared in the methods that have both. The methods disagree on it if two put it in opposite orders, each by more than any stated margin, and it's otherwise too close to tell if one is within that margin. Signs are counted likewise. A percentage is null where the mean size is within the margin. Agreement between methods doesn't show that they're right.", "quantities": [{"quantity": "the barrier from the lowest earlier minimum on the surface to the saddle, in eV"}, {"quantity": "the largest rise on the whole way from the reactants to the products, any desorption included, in eV"}, {"quantity": "the saddle's energy from the gas, in eV"}, {"quantity": "the adsorption energy, in eV", "methods_and_checks": [{"for": ["HCOOH", "H₃PO₄"], "about": "Plane-wave PAW DFT on slabs in the DFT code, with no zero-point terms. A learned potential proposed the structures, r²SCAN+rVV10 converged them, and any other method is a single point on those. Where 17 saddles from the same search were set against experiments, mostly for small molecules on silicon and metals, r²SCAN+rVV10's energy from the gas was off by 0.38 eV on average (70% of their mean size), and too low in 16. Against seven measured activation energies of eliminations from silanes, halodisilanes and germanes in the gas, r²SCAN+rVV10 with zero-point terms was off by 0.18 eV on average (8%), and missed our mark on the changes between like reactions (0.28 eV off, or about 100% of their mean size). On those molecules ωB97M-V (7%) and CCSD(T) (5%) met our marks. The highest step of one atom's removal didn't predict the measured activation energies of eight whole etches of Si and SiO₂, and missed our mark. Three of those, all by halogens or their atoms, had a stage for which no path to a stable product was found, and the other five were off by 0.8 eV on average (about 80%). RPBE has no dispersion term, so can put a state that dispersion binds, as it does a large adsorbed molecule, far too high. The methods' agreement is therefore also counted without it."}, {"for": ["H₂O"], "about": "Plane-wave PAW DFT on slabs in the DFT code, with no zero-point terms. A learned potential proposed the structures, r²SCAN+rVV10 converged them, and any other method is a single point on those. Where 17 saddles from the same search were set against experiments, mostly for small molecules on silicon and metals, r²SCAN+rVV10's energy from the gas was off by 0.38 eV on average (70% of their mean size), and too low in 16. Against seven measured activation energies of eliminations from silanes, halodisilanes and germanes in the gas, r²SCAN+rVV10 with zero-point terms was off by 0.18 eV on average (8%), and missed our mark on the changes between like reactions (0.28 eV off, or about 100% of their mean size). On those molecules ωB97M-V (7%) and CCSD(T) (5%) met our marks. The highest step of one atom's removal didn't predict the measured activation energies of eight whole etches of Si and SiO₂, and missed our mark. Three of those, all by halogens or their atoms, had a stage for which no path to a stable product was found, and the other five were off by 0.8 eV on average (about 80%). RPBE has no dispersion term, so can put a state that dispersion binds, as it does a large adsorbed molecule, far too high. The methods' agreement is therefore also counted without it. A value “on a cluster” is a hybrid's on the slab, corrected to the named method on a cluster that is cut from it, and so isn't independent of that hybrid's."}], "members": [{"member": "HCOOH", "note": "Its own record lists a doubt.", "r²SCAN+rVV10": -0.75, "HSE06-D3(BJ)": -0.74, "rev-vdW-DF2": -0.69, "RPBE": -0.27, "ωB97M-V": -0.68}, {"member": "H₂O", "note": "Its own record lists a doubt. In its product the site's dative bond has parted too.", "r²SCAN+rVV10": -0.59, "CCSD(T) on a cluster": -0.55, "HSE06-D3(BJ)": -0.56, "rev-vdW-DF2": -0.55, "RPBE": -0.25, "ωB97M-V": -0.55}, {"member": "H₃PO₄", "note": "Its own record lists a doubt. The bond may stay as a dative one, so this is an addition across it. In its adsorbed complex a proton is shared or has passed to a base.", "r²SCAN+rVV10": -1.55, "HSE06-D3(BJ)": -1.55, "rev-vdW-DF2": -1.41, "RPBE": -0.63, "ωB97M-V": -1.46}], "agreement": {"margin": 0.03, "all methods but RPBE and CCSD(T) on a cluster": {"on_each_member's_sign": {"agree": 3, "disagree": 0}, "on_each_pair's_order": {"agree": 3, "disagree": 0}}, "all methods": {"on_each_member's_sign": {"agree": 3, "disagree": 0}, "on_each_pair's_order": {"agree": 2, "disagree": 0, "too_close_to_tell": 1}}, "HSE06-D3(BJ) against r²SCAN+rVV10": {"on_each_member's_sign": {"agree": 3, "disagree": 0}, "on_each_pair's_order": {"agree": 3, "disagree": 0}, "mean_difference": 0.0133, "mean_absolute_difference_as_percent_of_the_mean_size": 1.4, "mean_absolute_difference_in_changes_between_members_as_percent_of_their_mean_size": 3.1}, "rev-vdW-DF2 against r²SCAN+rVV10": {"on_each_member's_sign": {"agree": 3, "disagree": 0}, "on_each_pair's_order": {"agree": 3, "disagree": 0}, "mean_difference": 0.08, "mean_absolute_difference_as_percent_of_the_mean_size": 8.3, "mean_absolute_difference_in_changes_between_members_as_percent_of_their_mean_size": 10.4}, "ωB97M-V against r²SCAN+rVV10": {"on_each_member's_sign": {"agree": 3, "disagree": 0}, "on_each_pair's_order": {"agree": 3, "disagree": 0}, "mean_difference": 0.0667, "mean_absolute_difference_as_percent_of_the_mean_size": 6.9, "mean_absolute_difference_in_changes_between_members_as_percent_of_their_mean_size": 5.2}, "RPBE against r²SCAN+rVV10": {"on_each_member's_sign": {"agree": 3, "disagree": 0}, "on_each_pair's_order": {"agree": 2, "disagree": 0, "too_close_to_tell": 1}, "mean_difference": 0.58, "mean_absolute_difference_as_percent_of_the_mean_size": 60.2, "mean_absolute_difference_in_changes_between_members_as_percent_of_their_mean_size": 60.4}}}, {"quantity": "the reaction energy, in eV"}]}